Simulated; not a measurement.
{"formula": "Ta2Ru3In", "space_group": "P4/mmm", "property": "optical response and colour of a metal", "method": {"name": "r²SCAN", "program": "dft", "known_error": "In our tests on 21 metals, its reflectance near 633 nm missed the measured one by 4 percentage points in the median, but by 19 to 28 in copper, TiN and AuAl₂, and in an earlier test by 38 in VN."}, "notes": ["The spectrum is that of independent particles, without local fields or spin–orbit coupling. The free electrons' damping isn't calculated, but taken as 0.1 eV. The transitions between bands are smeared by 0.1 eV, and their lifetimes, which would smooth peaks and dips, are left out.", "A reflectance is a flat surface's at normal incidence, and the colour is that of its mirror reflection in daylight. They and ε are means over polarisations. The film is free-standing and has that mean ε, and the sunlight is AM1.5G. The sphere is far smaller than the wavelength, and a value for a range is a mean over photon energy.", "These are the figures of the magnetic order that is given, and can change much with that order. The plasma energy and colour can be far off if the moments are false.", "The lowest plasmon is taken as the first energy at which ε₁ rises through zero with an ε₂ under 2, or under 5 if that zero is sharp. The strongest peak of energy loss can lie far higher. Over 8 eV ε₁ often grazes zero, so the plasmon can be many eV wide, and another zero could have counted. Its energy hasn't been tested against measurement.", "The remaining notes are on the crystal's structure and ground state.", "The magnetic orders were compared without spin–orbit coupling, which is strong on Ru, and can change which is lowest."], "caution": "The crystal's structure or ground state is in some doubt; see the notes after the results.", "structure": {"cell": {"a": 3.179, "c": 9.483}, "sites": [["Ta", "2g", 0, 0, 0.1655], ["Ru", "1c", 0.5, 0.5, 0], ["Ru", "2h", 0.5, 0.5, 0.3189], ["In", "1b", 0, 0, 0.5]], "relaxed_in": "r²SCAN", "starting_structure": "a calculated one from the Alexandria database"}, "values": {"unscreened_plasma_energy_of_free_electrons_eV": 3.35, "least_unscreened_plasma_energy_over_polarisations_eV": 0.97, "polarisation_of_plasmon_and_onset": "across c", "lowest_plasmon_eV": 16.52, "interband_onset_eV": null, "reflectance_percent": {"450 nm": 54, "550 nm": 52, "633 nm": 51, "650 nm": 51}, "permittivity_at_633_nm": {"ε1": 17, "ε2": 23}, "interband_ε2": {"0.5 eV": 35, "0.75 eV": 21, "1 eV": 15, "1.25 eV": 17, "1.5 eV": 21, "2 eV": 23, "3 eV": 24, "5 eV": 14}, "colour_CIELAB": {"L*": 77, "a*": -1, "b*": -1, "C*": 2}, "sunlight_absorbed_by_an_opaque_piece_percent": 47, "daylight_through_a_10_nm_film_percent": 17, "width_of_hyperbolic_range_eV": 0.13, "absorption_of_a_small_sphere_in_water_um2_per_um3": {"400 to 700 nm": 7.5, "700 to 1350 nm": 3.9}, "mean_interband_ε2_from_800_to_2500_nm": 20}, "ground_state": {"method": "r²SCAN", "program": "dft", "energy_above_hull_meV_per_atom": 33, "magnetic_order": "ferromagnetic", "kind_of_order_is_decided_in_this_method": false}, "notes_on_the_results": {"notes": ["The free electrons' plasma energy is 3.35 eV (4.0 across c and 1.0 along c). The plasmon is given for light polarised across c, where the crystal conducts best. That polarisation's ε₁ first rises through zero at 1.01 eV, but with an ε₂ of 17 that is too damped to count as a plasmon. The lowest zero that is sharp, or has little loss, is the plasmon at 16.52 eV.", "Up to 8 eV, the mean ε₂ of the transitions between bands has a local peak of 27 at 2.6 eV. For light polarised across c, the ε₂ of the transitions between bands is already over 1 at 0.3 eV, the lowest energy that is looked at, so no onset is given. A clear window, in which it stays under 1 just above the plasmon, is looked for only where the plasmon lies under 5 eV.", "At 633 nm, depending on the polarisation, it reflects 50% across c and 54% along c, a contrast of 3 points by the unrounded values.", "Between 0.5 and 5 eV, a small sphere of it in water absorbs with its most prominent peak at 1.07 eV, where its cross-section for each volume is 4.4 μm² per μm³ and ε is 2.6 + 16i for the polarisation that absorbs most. By 5 eV that cross-section has risen further, to 39. The sphere's plasmon needs ε₁ near −3.5 and a small ε₂.", "From 0.41 eV to 0.54 eV the crystal is hyperbolic: ε₁ is negative for one polarisation and positive for another, and in both larger in size than ε₂. The loss matters least at 0.48 eV, where ε is −64 + 61i across c and 35 + 19i along c. Its lower end is set by the negative ε₁, and just beyond it ε is −89 + 90i across c. Its upper end is set by the negative ε₁, and just beyond it ε is −46 + 47i across c.", "The remaining notes are on the crystal's structure and ground state.", "The magnetic order is undecided, since the lowest states are too close to rank with confidence. DFT often gives a metal weak moments that the real one lacks, so this one's may not be real."]}, "run_times": {"this_property": ["r²SCAN single point with independent-particle optics (6 atoms, 968 k-points, 484-point k-mesh for the optics, 101 bands, k·p interpolation between the k-points, spin-polarised): 2.2 min on 4 vCPUs (AMD EPYC)."]}}